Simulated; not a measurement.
{"formula": "LuNpO3", "space_group": "Pnma", "property": "magnetic ordering temperature, exchange couplings and magnons", "method": {"name": "r²SCAN+U (U = 1 eV on Np) fit to collinear orders' energies, with a classical Monte Carlo", "program": "The DFT code and UppASD 6.0.2", "known_error": "Our tests had too few crystals with such spins to give its error."}, "notes": ["The couplings are from the energies of collinear orders, with the relaxed crystal held. 20 runs were made, in cells of up to 40 atoms. The k-meshes have 16 to 36 points.", "The Curie–Weiss temperature is much rougher than an ordering temperature, and can have the wrong sign where couplings compete.", "With the same couplings, quantum spins S would have mean-field and Curie–Weiss temperatures (S + 1)/S times as large as these classical ones.", "With a U the couplings and magnons may still be too strong. Classical spins order too low, which can hide that in the temperature.", "The remaining notes are on the crystal's structure and ground state.", "The ground state's moments on neptunium are the spins alone, without the orbital moments that spin–orbit coupling brings. The real moments on neptunium, and their order, may be quite different, or they may vanish.", "With spin–orbit coupling a gap in r²SCAN+U is usually too narrow, so it needn't be nearer the real one than the gap without.", "r²SCAN+U can choose the wrong magnetic order, or give one to a crystal that really has none."], "values": {"neel_temperature_K": null}, "structure": {"cell": {"a": 6.027, "b": 8.266, "c": 5.741}, "sites": [["Lu", "4a", 0, 0, 0], ["Np", "4c", 0.0538, 0.25, 0.488], ["O", "4c", 0.4471, 0.25, 0.6261], ["O", "8d", 0.1877, 0.5623, 0.6836]], "relaxed_in": "r²SCAN+U (U = 1 eV on Np)", "starting_structure": "a calculated one from the Open Quantum Materials Database"}, "ground_state": {"method": "r²SCAN+U", "program": "dft", "energy_above_hull_meV_per_atom": 13, "magnetic_order": "antiferromagnetic"}, "notes_on_the_results": {"notes": ["Because of the f moments of Np, none of the figures below is given as a value.", "They are fitted to E = −Σ J e·e over pairs of unit vectors, so a positive J favours parallel spins. There are 10 couplings, out to 8.3 Å, which take in those of longer bonds. The fit has no separate term for 2 bonds within that reach, the shortest at 7.22 Å, so their couplings are either missing or taken in by others. The fit misses the energies by 0.00 meV per spin, where those energies span 7.6 meV per spin. The spins are Np 4.0 μB, by the orders' net moments. Spin–orbit coupling is left out, and the functional describes the f moments of Np badly, so what follows may be far from the truth.", "The chief couplings in meV, each with the first atom's number of such neighbours and how their spins lie: Np–Np +0.39 (2 at 4.07 Å, opposed), −1.45 (2 at 4.19 Å, opposed), −2.26 (2 at 4.26 Å, opposed), −0.16 (4 at 5.56 Å, parallel), +0.04 (2 at 5.74 Å, parallel), +0.03 (2 at 6.03 Å, parallel), +0.02 (4 at 6.22 Å, parallel), −0.42 (2 at 6.78 Å, opposed), −0.09 (2 at 6.99 Å, opposed), 0.00 (2 at 8.27 Å, parallel).", "All of one atom's couplings add up to: Np +7.22 meV. In such a sum each counts as positive where it favours this order. In the model, parallel spins lie 7.6 meV per spin above this order, with the structure held.", "In the model this order is stable against every small turn, so no spiral, canting or other order lies lower.", "In a classical Monte Carlo (UppASD) it orders at 17 K, against 28 K in mean field. The Curie–Weiss temperature is −31 K for these classical spins.", "Magnons, by UppASD's linear spin-wave theory without anisotropy: their band is 3.8 meV wide, and long waves travel at 1.6 km/s in the fastest direction and 0.60 in the slowest."]}, "run_times": {"this_property": ["r²SCAN+U single point, 4 runs (20 atoms, 36 k-points, spin-polarised): 2.1 to 4.1 min each on 4 vCPUs (Intel Xeon), summing to 12 min.", "r²SCAN+U single point, 16 runs (40 atoms, spin-polarised): from 62 s (18 k-points) to 4.2 min (16 k-points) on 16 vCPUs, summing to 36 min.", "UppASD, classical Heisenberg Monte Carlo temperature scan with the model's ground state and spin waves (4 spins and 48 couplings per cell, supercells of some thousands of spins): 14 s on 16 vCPUs (Intel Xeon).", "Together these used 10 vCPU-hours."]}}